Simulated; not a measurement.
{"formula": "In2VF6", "space_group": "P2_1/c", "property": "surface energy and band edges", "of": {"face": "(0 0 1)", "terminations": ["half a plane of In, with In at 0.46 Å beneath it as cut", "half a plane of In, with F at 0.10 Å beneath it as cut"]}, "method": {"name": "r²SCAN on a slab", "program": "dft"}, "notes": ["The cut leaves half of one plane on each side, and a face that ends in a whole plane can have very different values.", "The cut breaks 11.2 In–F (2.25 to 2.47 Å) and 1.1 In–In (3.04 Å) bonds per nm², for the two new faces together.", "The slab's two sides differ, so its energy and stress are their means, and any pair of numbers is in the order of the terminations.", "The slab is bare and stoichiometric. A learned potential (PET-OMat) chose its cut and starting positions, from which r²SCAN relaxed it, with its middle held.", "The remaining notes are on the crystal's structure and ground state.", "r²SCAN can choose the wrong magnetic order, or give one to a crystal that really has none."], "caution": "Some of these results are doubtful; see the notes after them.", "structure": {"cell": {"a": 5.851, "b": 7.597, "c": 8.678, "beta": 127.64}, "sites": [["In", "4e", 0.2199, 0.0347, 0.7165], ["V", "2a", 0, 0, 0], ["F", "4e", 0.0531, 0.6393, 0.7022], ["F", "4e", 0.2571, 0.1733, 0.1866], ["F", "4e", 0.3291, 0.5989, 0.5148]], "relaxed_in": "r²SCAN", "starting_structure": "a calculated one from the Alexandria database", "slab": {"atoms": 72, "thickness_A": 13.7, "surface_cell": {"a": 7.6, "b": 11.7, "gamma": 90.0}}}, "values": {"mean_surface_energy_J_per_m2": null, "ionisation_energy_eV": null, "electron_affinity_eV": null}, "ground_state": {"method": "r²SCAN", "program": "dft", "energy_above_hull_meV_per_atom": 93, "magnetic_order": "antiferromagnetic"}, "notes_on_the_results": {"notes": ["More than 3.5 Å below the face, neighbouring atoms move 0.5 Å against each other as the slab relaxes, so it may no longer be a piece of this crystal. So its figures are unreliable, and none is given as a value.", "In r²SCAN+U (U = 1 eV on V) the crystal has a gap of 0.45 eV. Here it's relaxed and cut without the U, which our slabs keep only for closed shells, or for magnets with a clear gap. The slab's d or f electrons may still have settled in other orbitals than the crystal's, which isn't checked directly.", "The remaining notes are on the crystal's structure and ground state.", "Without a U, the gap in r²SCAN of a compound with moments on an open d shell can be several times too narrow."], "on_the_method": {"known_error": "None applies, since it gives no value."}}, "run_times": {"this_property": ["The learned potential PET-OMat, first guess at the structure, which DFT may not use (36 atoms): 9 s on 4 vCPUs (AMD EPYC).", "The learned potential PET-OMat, screening and relaxations of candidate slabs, 5 runs: from 11 s (at most 96 atoms) to 16 min (at most 200 atoms, 8 faces) on 16 vCPUs (AMD EPYC), summing to 31 min.", "r²SCAN single point, 14 runs (spin-polarised): from 31 s (36 atoms, 60 k-points) to 71 min (108 atoms, 40 k-points, cell with vacuum) on 16 vCPUs, summing to 3.3 h.", "r²SCAN single point, 2 runs (spin-polarised, cell with vacuum): 21 min (108 atoms, 40 k-points) and 32 min (144 atoms, 25 k-points) on 32 vCPUs (Intel Xeon).", "r²SCAN relaxation in a fixed cell, 6 runs (spin-polarised, cell with vacuum): from 4.7 min (108 atoms, 12 k-points, 6 steps) to 53 min (72 atoms, 20 k-points, 16 steps) on 16 vCPUs, summing to 2.0 h.", "r²SCAN relaxation in a fixed cell (180 atoms, 12 k-points, spin-polarised, cell with vacuum, 35 steps): 88 min on 32 vCPUs (Intel Xeon).", "r²SCAN single point with band energies, 3 runs (spin-polarised): from 14 s (36 atoms, 18 k-points, bands at 1 k-point) to 66 min (180 atoms, 25 k-points, bands at 14 k-points, cell with vacuum) on 16 vCPUs, summing to 68 min.", "HSE06 single point with band energies, 3 runs (36 atoms, 18 k-points, spin-polarised): from 2.6 min to 3.5 min (both of those: bands at 1 k-point) on 32 vCPUs (Intel Xeon), summing to 8.8 min.", "PBEsol+U single point, 2 runs (36 atoms, 6 k-points, spin-polarised): 10 to 42 s each on 4 vCPUs.", "PBEsol+U search for the lowest filling of the orbitals (36 atoms, 6 k-points, spin-polarised, light settings): 2.0 min on 4 vCPUs (AMD EPYC).", "Together these used 191 vCPU-hours.", "These runs were for 4 cuts of its faces together."]}}